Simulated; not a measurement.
{"formula": "Zr2(AsO4)2(SO4)", "space_group": "Cc", "property": "band gap under pressure", "method": {"name": "r²SCAN, from cells of slightly less and more volume with the shape and atoms relaxed, at 0 K", "program": "dft", "known_error": "In our tests of r²SCAN on nine mostly stiff crystals without moments, the gap's dE/d ln V was on average 1.0 eV from the measured one and its dE/dP 7 meV per GPa, though a soft crystal's error per GPa can be many times that."}, "notes": ["The remaining notes are on the crystal's structure and ground state.", "The gap in r²SCAN is typically 20 to 30% too narrow, by our tests."], "caution": "Some of these results are doubtful; see the notes after them.", "values": {"gap_slope_with_pressure_meV_per_GPa": null, "gap_slope_with_log_volume_eV": null, "least_direct_gap_slope_with_log_volume_eV": null, "hydrostatic_bulk_modulus_GPa": null}, "structure": {"cell": {"a": 15.837, "b": 9.092, "c": 9.525, "beta": 124.76}, "sites": [["Zr", "4a", 0, 0.2485, 0], ["Zr", "4a", 0.2227, 0.2493, 0.6481], ["As", "4a", 0.1065, 0.032, 0.8182], ["As", "4a", 0.253, 0.3945, 0.3323], ["S", "4a", 0.4692, 0.1085, 0.8229], ["O", "4a", 0.0233, 0.0709, 0.1476], ["O", "4a", 0.0377, 0.1417, 0.8588], ["O", "4a", 0.0625, 0.3224, 0.4693], ["O", "4a", 0.1433, 0.3247, 0.1662], ["O", "4a", 0.1772, 0.1351, 0.7772], ["O", "4a", 0.1857, 0.0751, 0.486], ["O", "4a", 0.2591, 0.3742, 0.5121], ["O", "4a", 0.2568, 0.4256, 0.8017], ["O", "4a", 0.3484, 0.3028, 0.3446], ["O", "4a", 0.3789, 0.1775, 0.8056], ["O", "4a", 0.4684, 0.0496, 0.3555], ["O", "4a", 0.4634, 0.1274, 0.6647]], "relaxed_in": "r²SCAN", "starting_structure": "a guess, made by putting other elements into another crystal's structure, and relaxing or resizing it with learned potentials"}, "ground_state": {"method": "r²SCAN", "program": "dft", "energy_above_hull_meV_per_atom": 0, "band_gap_eV": 5.25, "magnetic_order": "none"}, "notes_on_the_results": {"notes": ["Under pressure the structure rearranges, with atoms moving by up to 0.18 Å, so the numbers that follow may be far off, and don't count as results. With 2% less and more volume (steps of 0.02 in ln V), and the shape and atoms relaxed, the pressure changes by +0.68 and −1.16 GPa, which is a bulk modulus of 46.0 GPa. Each 1% of volume changes a by 0.02%, b by −0.03% and c by 0.49%, and the angles too. The r²SCAN gap changes by +33 meV when squeezed and by −67 meV when stretched. Those make no single slope. The squeezed side alone gives a dE/d ln V of −1.66 eV and the stretched side −3.36, and neither counts as a result. The least direct gap changes by +35 meV when squeezed and by −78 meV when stretched. Those make no single slope. The squeezed side alone gives a dE/d ln V of −1.74 eV and the stretched side −3.89, and neither counts as a result.", "Its elastic constants didn't settle whether the structure is mechanically stable, and these results are for it with its symmetry kept."]}, "run_times": {"this_property": ["r²SCAN relaxation in a fixed cell, 9 runs (34 atoms, 4×4×4 k-mesh): from 43 s (7 steps) to 1.8 min (5 steps) on 16 vCPUs, summing to 11 min.", "r²SCAN single point with band energies, 3 runs (34 atoms, 16 k-points): from 28 s (bands at 26 k-points) to 38 s (bands at 49 k-points) on 16 vCPUs (Intel Xeon), summing to 94 s.", "Together these used 3.4 vCPU-hours."]}}